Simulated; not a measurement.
{"property": "hyperfine couplings of a paramagnetic defect, as ESR and ENDOR would see them", "host": "bulk hexagonal BN", "formula": "BN", "defect": "C on a site of B next to C on a site of N", "symbol": "C_B–C_N", "charge": 1, "spin_S": "1/2", "method": "Every coupling is calculated by DFT, and not measured, in the plane-wave PAW program VASP 6.6.1 (a patched build), with the tensors as in Szász, Hornos, Marsman and Gali (Phys. Rev. B 88, 075202). Each is under its method's name: the screened hybrid HSE06; DD-PBE0, an unscreened hybrid with a share of 1/ε∞ = 0.262 of exact exchange (with ε∞ from r²SCAN in our DFT code); the meta-GGA r²SCAN; or the GGA PBEsol. With less exact exchange a trapped carrier tends to spread further. The cell has 168 sites, on the measured lattice (Wyckoff, Crystal Structures, volume 1, 1963), with the Γ point alone, a cutoff of 400 eV and the PAW files B, C and N. The starting structure and the spin came from an earlier search over sites, shapes and spins, in r²SCAN and HSE06 in our DFT code. HSE06 relaxed it at that spin, aiming at forces under 0.05 eV/Å. Each method was then made self-consistent at that one structure and spin, from HSE06's orbitals. The contact term includes VASP's perturbative term for the core's polarisation at B, C and N, which VASP finds with a GGA's potential in every method. The calculation is scalar-relativistic, with no spin–orbit coupling, and so has no g shift and no orbital term. It has no vibrations either. Nuclear spins, moments and abundances are from EasySpin's table, after Stone (IAEA INDC(NDS)-0658 and 0650).", "lab_check": "For nuclei other than transition-metal guests' own, the method passed its check against 73 measured couplings of 45 centres: HSE06's median error in a coupling's size was 7%, with 65 within 30%. DD-PBE0's was 7%, r²SCAN's 10% and PBEsol's 19%. HSE06's median error in 16 measured quadrupole couplings' sizes was 8%, and 58 of 71 centres had the point group of their source's model. Signs weren't checked, and many of the measured values were read from abstracts or from others' tables. Another 8 measured centres have no finished calculation.", "known_error": "In tests in HSE06 on a few centres, the largest coupling of the atom with the most spin changed by up to 7% in a cell twice as large (5 centres, in SiC, AlN, Si₃N₄ and HfO₂), by up to 3% with a higher cutoff and finer grids (9 centres), and by under 1% when relaxed further (10). In the first two of those tests, weaker couplings changed by up to 11% and 6%. All of those were at the Γ point. For five more centres in smaller cells of InGaZnO₄, In₂O₃ and ZnO, three of them at a mean-value point, the higher cutoff and finer grids changed none by over 4%. In narrower gaps the spin reaches further, and the errors are larger: for Se⁺ in Si, in PBEsol, 512 sites on a mesh changed the nearest Si's coupling by about 20%, and a weaker one by over a factor of two. Each PAW file was tested on a few small radicals or free ions, against all-electron X2C in PySCF in the same functional, with the coupling's operator by our own code. Each isotope below has VASP's error in a for the worst test with s-like spin, and for the worst with pure p or d spin, whose a comes from polarisation alone, where there was such a test. Those errors are percentages of the all-electron HSE06 value, and a positive one lies on the side away from zero. With p or d spin, much of r²SCAN's and PBEsol's difference from HSE06 in a is this error in the core's treatment, so b and the atoms' spins compare the functionals more fairly. The field gradients weren't tested in that way. Quadrupole couplings of B, Zn, Ga, Ge and In may be somewhat off. Searching 61 defects again, with three times the random moves, found a lower state at 7 of their 183 stable charges (4%).", "definitions": "Couplings are for H = S·A·I, with the state's whole spin S, and include the sign of the isotope's magnetic moment. The isotropic part a is the contact term. The axial part b is half of the dipolar principal value of largest size, so an axial tensor has a + 2b along its axis and a − b across it. At g = 2, 28.0 MHz splits a line by 1 mT. Vzz is the electric field gradient's principal value of largest size, and η is |Vxx − Vyy|/|Vzz|. In the methods other than HSE06, b and Vzz are from the principal values whose axes lie nearest to HSE06's. An atom's spin is the net spin, in electrons, of all the space that is nearer to it than to any other atom, so a vacancy's is shared among its neighbours. The parts by angular momentum are those within its PAW sphere, which misses much of a diffuse orbital and can take in some of a neighbour's. Places are in Å from the defect's middle. They and the axes are in the Cartesian frame of the primitive cell below. A small v is a vacancy.", "structure_in_HSE06": {"in_words": "One C lies on a 3-fold site of B, with 2 N at 1.36 Å and 1 C at 1.43 Å. One C lies on a 3-fold site of N, with 1 C at 1.43 Å and 2 B at 1.54 Å. Those two atoms are 1.43 Å apart.", "atoms_as_element_x_y_z_spin": ["C -0.62 0.36 0.00 0.02", "C 0.62 -0.36 0.00 0.54", "N -1.79 -0.34 0.00 0.07", "N -0.60 1.72 0.00 0.07", "B 0.66 -1.90 0.00 0.01", "B 1.97 0.38 0.00 0.01"]}, "spin_on_all_atoms_by_element": {"HSE06": {"B": 0.03, "C": 0.56, "N": 0.41}, "DD-PBE0": {"B": 0.03, "C": 0.57, "N": 0.4}, "r²SCAN": {"B": 0.0, "C": 0.52, "N": 0.48}, "PBEsol": {"B": 0.04, "C": 0.42, "N": 0.54}}, "isotopes": {"¹³C": {"I": "1/2", "γ/2π_MHz/T": 10.708, "natural_abundance_percent": 1.07, "tests_on_radicals": {"with s-like spin": {"all_electron_a_in_HSE06_MHz": 288, "VASP's_error_percent": {"HSE06": 1, "r²SCAN": 9, "PBEsol": 5}}, "with pure p spin": {"all_electron_a_in_HSE06_MHz": 83.2, "VASP's_error_percent": {"HSE06": 5, "r²SCAN": 40, "PBEsol": 19}}, "VASP's_error_in_b_in_HSE06_percent": 3}}, "¹¹B": {"I": "3/2", "γ/2π_MHz/T": 13.663, "Q_barn": 0.04059, "natural_abundance_percent": 80.1, "tests_on_radicals": {"with s-like spin": {"all_electron_a_in_HSE06_MHz": 375, "VASP's_error_percent": {"HSE06": 1, "r²SCAN": 2, "PBEsol": 4}}, "with pure p spin": {"all_electron_a_in_HSE06_MHz": -22.0, "VASP's_error_percent": {"HSE06": 99, "r²SCAN": -81, "PBEsol": 5}}, "VASP's_error_in_b_in_HSE06_percent": 2}}, "¹⁴N": {"I": "1", "γ/2π_MHz/T": 3.078, "Q_barn": 0.02044, "natural_abundance_percent": 99.632, "tests_on_radicals": {"with s-like spin": {"all_electron_a_in_HSE06_MHz": 127, "VASP's_error_percent": {"HSE06": 2, "r²SCAN": 13, "PBEsol": 5}}, "with pure p spin": {"all_electron_a_in_HSE06_MHz": 26.2, "VASP's_error_percent": {"HSE06": 6, "r²SCAN": 67, "PBEsol": 22}}, "VASP's_error_in_b_in_HSE06_percent": 3}}}, "about_the_shells": "No symmetry was imposed on the runs. The approximate point group has those of the crystal's operations that keep the nearby atoms within 0.07 Å (0.2 Å in a flexible network, if its bonds match), and the main spins and their couplings within 15%, in HSE06 or on a mesh if one was run. Spins and tensors are averaged over it, since the supercell and its k-point often have less symmetry than the defect. Where they split like nuclei by more than that, the group found is too low. A shell is the nuclei of one element that lie about as far from the defect's middle and whose principal values match within about 5% of the largest, by symmetry or by chance. Its values are their mean, and its place, neighbours and axis are those of one of them. Only the defect's own atoms, those with the most spin and the most strongly coupled are given, and none that lies nearly as close to the defect's image in the next cell. The values are for one frozen structure, whose spin can be gathered on fewer atoms than ESR finds. A real centre that hops or tunnels between like distortions shows their average, and one on another of the host's sites may differ.", "approximate_point_group": "C2v", "shells": [{"nucleus": "¹³C", "count": 1, "role": "the defect's own and the one with the most spin in HSE06", "place_Å": "0.62 -0.36 0.00", "neighbours": "1 C at 1.43 Å and 2 B at 1.54 Å", "spin_on_each_atom": {"HSE06": 0.54, "DD-PBE0": 0.548, "r²SCAN": 0.503, "PBEsol": 0.39}, "spin_in_its_sphere_in_HSE06": {"s": 0.015, "p": 0.283}, "isotropic_a_MHz": {"HSE06": 40.7, "DD-PBE0": 41.5, "r²SCAN": 76.3, "PBEsol": 22.0}, "core's_part_of_a_in_HSE06_MHz": -57.6, "axial_b_MHz": {"HSE06": 50.7, "DD-PBE0": 51.4, "r²SCAN": 48.9, "PBEsol": 36.8}, "principal_values_in_HSE06_MHz": [142, -10.1, -9.91], "axis_of_b_in_HSE06": "0.00 0.00 1.00"}, {"nucleus": "¹³C", "count": 1, "role": "the defect's own", "place_Å": "-0.62 0.36 0.00", "from_the_nearest_atom_with_the_most_spin_Å": 1.43, "neighbours": "2 N at 1.36 Å and 1 C at 1.43 Å", "spin_on_each_atom": {"HSE06": 0.023, "DD-PBE0": 0.023, "r²SCAN": 0.015, "PBEsol": 0.032}, "spin_in_its_sphere_in_HSE06": {"s": -0.003, "p": -0.005}, "isotropic_a_MHz": {"HSE06": -24.6, "DD-PBE0": -25.1, "r²SCAN": -22.0, "PBEsol": -15.6}, "core's_part_of_a_in_HSE06_MHz": 0.91, "axial_b_MHz": {"HSE06": -1.15, "DD-PBE0": -1.13, "r²SCAN": -0.78, "PBEsol": -1.64}, "principal_values_in_HSE06_MHz": [-26.9, -23.7, -23.3], "axis_of_b_in_HSE06": "0.50 0.87 0.00"}, {"nucleus": "¹¹B", "count": 2, "place_Å": "0.66 -1.90 0.00", "from_the_nearest_atom_with_the_most_spin_Å": 1.54, "neighbours": "2 N at 1.43 Å and 1 C at 1.54 Å", "spin_on_each_atom": {"HSE06": 0.013, "DD-PBE0": 0.013, "r²SCAN": 0.006, "PBEsol": 0.011}, "spin_in_its_sphere_in_HSE06": {"s": -0.004, "p": -0.005}, "isotropic_a_MHz": {"HSE06": -18.7, "DD-PBE0": -18.9, "r²SCAN": -19.7, "PBEsol": -12.4}, "core's_part_of_a_in_HSE06_MHz": 0.82, "axial_b_MHz": {"HSE06": 1.19, "DD-PBE0": 1.2, "r²SCAN": 1.15, "PBEsol": 0.99}, "principal_values_in_HSE06_MHz": [-21.1, -18.7, -16.3], "quadrupole_coupling_eQVzz/h_MHz": {"HSE06": 4.0, "DD-PBE0": 4.02, "r²SCAN": 4.03, "PBEsol": 3.73}, "η_in_HSE06": 0.06}, {"nucleus": "¹⁴N", "count": 2, "place_Å": "-1.79 -0.34 0.00", "from_the_nearest_atom_with_the_most_spin_Å": 2.41, "neighbours": "1 C at 1.36 Å and 2 B at 1.48 to 1.51 Å", "spin_on_each_atom": {"HSE06": 0.072, "DD-PBE0": 0.072, "r²SCAN": 0.069, "PBEsol": 0.06}, "spin_in_its_sphere_in_HSE06": {"s": 0.002, "p": 0.051}, "isotropic_a_MHz": {"HSE06": 2.95, "DD-PBE0": 2.96, "r²SCAN": 4.14, "PBEsol": 1.09}, "core's_part_of_a_in_HSE06_MHz": -4.04, "axial_b_MHz": {"HSE06": 3.93, "DD-PBE0": 3.96, "r²SCAN": 3.78, "PBEsol": 3.19}, "principal_values_in_HSE06_MHz": [10.8, -1.23, -0.73], "axis_of_b_in_HSE06": "0.00 0.00 1.00", "quadrupole_coupling_eQVzz/h_MHz": {"HSE06": 1.76, "DD-PBE0": 1.78, "r²SCAN": 1.75, "PBEsol": 1.58}, "η_in_HSE06": 0.35}, {"nucleus": "¹¹B", "count": 2, "place_Å": "-3.09 0.36 0.00", "from_the_nearest_atom_with_the_most_spin_Å": 3.78, "neighbours": "3 N at 1.43 to 1.48 Å", "spin_on_each_atom": {"HSE06": -0.003, "DD-PBE0": -0.003, "r²SCAN": -0.003, "PBEsol": 0.0}, "spin_in_its_sphere_in_HSE06": {"s": -0.001, "p": -0.004}, "isotropic_a_MHz": {"HSE06": -3.79, "DD-PBE0": -3.81, "r²SCAN": -4.32, "PBEsol": -2.76}, "core's_part_of_a_in_HSE06_MHz": 0.66, "axial_b_MHz": {"HSE06": 0.62, "DD-PBE0": 0.63, "r²SCAN": 0.56, "PBEsol": 0.46}, "principal_values_in_HSE06_MHz": [-4.89, -3.93, -2.54], "axis_of_b_in_HSE06": "0.90 -0.43 0.00", "quadrupole_coupling_eQVzz/h_MHz": {"HSE06": 3.61, "DD-PBE0": 3.63, "r²SCAN": 3.64, "PBEsol": 3.35}, "η_in_HSE06": 0.32}, {"nucleus": "¹⁴N", "count": 1, "place_Å": "-3.09 1.78 0.00", "from_the_nearest_atom_with_the_most_spin_Å": 4.28, "neighbours": "3 B at 1.43 to 1.46 Å", "spin_on_each_atom": {"HSE06": 0.026, "DD-PBE0": 0.025, "r²SCAN": 0.028, "PBEsol": 0.03}, "spin_in_its_sphere_in_HSE06": {"s": 0.001, "p": 0.019}, "isotropic_a_MHz": {"HSE06": 1.19, "DD-PBE0": 1.17, "r²SCAN": 1.83, "PBEsol": 0.7}, "core's_part_of_a_in_HSE06_MHz": -1.44, "axial_b_MHz": {"HSE06": 1.38, "DD-PBE0": 1.35, "r²SCAN": 1.49, "PBEsol": 1.54}, "principal_values_in_HSE06_MHz": [3.95, -0.27, -0.1], "axis_of_b_in_HSE06": "0.00 0.00 1.00", "quadrupole_coupling_eQVzz/h_MHz": {"HSE06": 0.21, "DD-PBE0": 0.19, "r²SCAN": 0.29, "PBEsol": 0.46}, "η_in_HSE06": 0.28}, {"nucleus": "¹¹B", "count": 2, "place_Å": "-1.80 -1.85 0.00", "from_the_nearest_atom_with_the_most_spin_Å": 2.85, "neighbours": "3 N at 1.43 to 1.51 Å", "spin_on_each_atom": {"HSE06": 0.005, "DD-PBE0": 0.005, "r²SCAN": 0.003, "PBEsol": 0.005}, "spin_in_its_sphere_in_HSE06": {"p": 0.003}, "isotropic_a_MHz": {"HSE06": -3.05, "DD-PBE0": -3.01, "r²SCAN": -3.68, "PBEsol": -2.64}, "core's_part_of_a_in_HSE06_MHz": -0.46, "axial_b_MHz": {"HSE06": -0.35, "DD-PBE0": -0.36, "r²SCAN": -0.27, "PBEsol": -0.29}, "principal_values_in_HSE06_MHz": [-3.76, -3.0, -2.39], "quadrupole_coupling_eQVzz/h_MHz": {"HSE06": 3.58, "DD-PBE0": 3.61, "r²SCAN": 3.6, "PBEsol": 3.29}, "η_in_HSE06": 0.38}, {"nucleus": "¹⁴N", "count": 2, "place_Å": "1.92 -2.57 0.00", "from_the_nearest_atom_with_the_most_spin_Å": 2.57, "neighbours": "3 B at 1.43 to 1.46 Å", "spin_on_each_atom": {"HSE06": 0.027, "DD-PBE0": 0.027, "r²SCAN": 0.03, "PBEsol": 0.029}, "spin_in_its_sphere_in_HSE06": {"s": 0.001, "p": 0.019}, "isotropic_a_MHz": {"HSE06": 0.86, "DD-PBE0": 0.84, "r²SCAN": 1.58, "PBEsol": 0.4}, "core's_part_of_a_in_HSE06_MHz": -1.5, "axial_b_MHz": {"HSE06": 1.45, "DD-PBE0": 1.43, "r²SCAN": 1.57, "PBEsol": 1.49}, "principal_values_in_HSE06_MHz": [3.75, -0.81, -0.37], "axis_of_b_in_HSE06": "0.00 0.00 1.00", "quadrupole_coupling_eQVzz/h_MHz": {"HSE06": -0.2, "DD-PBE0": -0.18, "r²SCAN": -0.25, "PBEsol": -0.36}, "η_in_HSE06": 0.71}], "agreement_between_methods": {"about": "Each is against HSE06. The overlap is 1 − Σ|s − s′|/Σ(|s| + |s′|) over all atoms, and is 1 where their spins are the same. The counts and the mean are over the shells above that have a principal value of 5 MHz or more in HSE06, and the mean is of the changes' sizes, in the principal value whose axis lies nearest to that of HSE06's largest. DD-PBE0 has nearly HSE06's share of exact exchange in this host, so their agreement is little test.", "DD-PBE0": {"overlap_of_the_atoms'_spins": 0.99, "shells_with_the_same_sign_of_a": "4 of 4", "same_strongest_shell": true, "mean_change_in_the_largest_principal_value_percent": 1}, "r²SCAN": {"overlap_of_the_atoms'_spins": 0.93, "shells_with_the_same_sign_of_a": "4 of 4", "same_strongest_shell": true, "mean_change_in_the_largest_principal_value_percent": 11}, "PBEsol": {"overlap_of_the_atoms'_spins": 0.82, "shells_with_the_same_sign_of_a": "4 of 4", "same_strongest_shell": true, "mean_change_in_the_largest_principal_value_percent": 32}}, "host_crystal": {"space_group": "P6_3/mmc", "primitive_cell_Å": ["2.5040 0.0000 0.0000", "-1.2520 2.1685 0.0000", "0.0000 0.0000 6.6610"], "supercell_matrix": [[-2, 3, -1], [-2, 3, 1], [5, 3, -1]], "nearest_image_Å": 12.8}, "run_times": ["a rough start in PBEsol or PBEsol+U, an HSE06 relaxation, and the couplings in HSE06 and then in the three other methods, in VASP (168 atoms): 1,778 s on 16 vCPUs (AMD EPYC)."]}